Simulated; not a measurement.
{"series": "NH* → H* + N* on Rh(111)", "what_changes": "the layer that covers the face", "about": "These values are gathered from the members' own records, and the series may have further members that aren't given here. A pair of members is compared in the methods that have both. The methods disagree on it if two put it in opposite orders, each by more than any stated margin, and it's otherwise too close to tell if one is within that margin. Signs are counted likewise. A percentage is null where the mean size is within the margin. Agreement between methods doesn't show that they're right.", "quantities": [{"quantity": "the top above the reactants, in eV", "methods_and_checks": ["Plane-wave PAW DFT. rev-vdW-DF2 made the structures and vibrations, from starts that learned potentials proposed, and r²SCAN+rVV10, optB88-vdW and RPBE are single points on those structures. optB88-vdW is close kin to rev-vdW-DF2, so their agreement shows little. RPBE has no dispersion, so it binds large fragments too weakly, to the slab and to each other. A star marks what is adsorbed. Energies are electronic, with no zero-point energy unless they say so. PET-MAD ran with D3 dispersion. A covered cell keeps its whole layer, and no barrier to getting through that is counted. Against 15 barriers of small molecules on Ru, Rh, Ir and NiAl, derived from measurements (three are those of functionals that match molecular beams, one of them RPBE), the mean absolute error was 0.41 eV (46% of the mean size) in rev-vdW-DF2, 0.50 (55%) in r²SCAN+rVV10, 0.35 (39%) in optB88-vdW and 0.16 (18%) in RPBE. On average rev-vdW-DF2 put the 7 from the gas 0.56 eV (77%) too low, the 5 splittings on the surface 0.29 eV (31%) too low and the 3 recombinations 0.28 eV (22%) too high. In rev-vdW-DF2, 29 differences between them of over 0.2 eV (0.87 on average) were 58% off, and 86% had the right sign. So rev-vdW-DF2 missed our pass mark (0.2 eV and 25%, with differences under 50% off and 85% right in sign). RPBE met it. Trends between faces are barely tested. No measured case had a halogen, a precursor or a large ligand, or was on Mo or a silicide. That check is of clean faces. Among spectators only two values were checked, water's binding among O on Ru and CO's barrier to burning among O on Rh (with 0.44 of a layer, against the measured 0.5), and the mean absolute error was 0.18 eV (20% of the mean size) in rev-vdW-DF2, 0.33 (37%) in r²SCAN+rVV10, 0.18 (21%) in optB88-vdW and 0.27 (30%) in RPBE. These are too few for a pass."], "members": [{"member": "none", "rev-vdW-DF2": 1.17, "r²SCAN+rVV10": 1.18, "optB88-vdW": 1.23, "RPBE": 1.2}, {"member": "C*, 4 in the cell, or 4.0 a nm²", "note": "Its own record lists doubts. ", "rev-vdW-DF2": 1.2, "r²SCAN+rVV10": 1.23, "optB88-vdW": 1.25, "RPBE": 1.24}, {"member": "NH*, 6 in the cell, or 6.0 a nm²", "note": "Its own record lists doubts. ", "rev-vdW-DF2": 1.15, "r²SCAN+rVV10": 1.19, "optB88-vdW": 1.2, "RPBE": 1.18}, {"member": "NH*, 8 in the cell, or 7.9 a nm²", "note": "Its own record lists doubts. ", "rev-vdW-DF2": 1.14, "r²SCAN+rVV10": 1.23, "optB88-vdW": 1.2, "RPBE": 1.18}, {"member": "F*, 14 in the cell, or 13.9 a nm²", "note": "Its own record lists doubts.", "rev-vdW-DF2": 1.99, "r²SCAN+rVV10": 2.02, "optB88-vdW": 2.04, "RPBE": 2.09}], "agreement": {"margin": 0.05, "all methods but RPBE": {"on_each_member's_sign": {"agree": 5, "disagree": 0}, "on_each_pair's_order": {"agree": 4, "disagree": 0, "too_close_to_tell": 6}}, "all methods": {"on_each_member's_sign": {"agree": 5, "disagree": 0}, "on_each_pair's_order": {"agree": 4, "disagree": 0, "too_close_to_tell": 6}}, "r²SCAN+rVV10 against rev-vdW-DF2": {"on_each_member's_sign": {"agree": 5, "disagree": 0}, "on_each_pair's_order": {"agree": 4, "disagree": 0, "too_close_to_tell": 6}, "mean_difference": 0.04, "mean_absolute_difference_as_percent_of_the_mean_size": 3.0, "mean_absolute_difference_in_changes_between_members_as_percent_of_their_mean_size": 9.7}, "optB88-vdW against rev-vdW-DF2": {"on_each_member's_sign": {"agree": 5, "disagree": 0}, "on_each_pair's_order": {"agree": 4, "disagree": 0, "too_close_to_tell": 6}, "mean_difference": 0.054, "mean_absolute_difference_as_percent_of_the_mean_size": 4.1, "mean_absolute_difference_in_changes_between_members_as_percent_of_their_mean_size": 1.7}, "RPBE against rev-vdW-DF2": {"on_each_member's_sign": {"agree": 5, "disagree": 0}, "on_each_pair's_order": {"agree": 5, "disagree": 0, "too_close_to_tell": 5}, "mean_difference": 0.048, "mean_absolute_difference_as_percent_of_the_mean_size": 3.6, "mean_absolute_difference_in_changes_between_members_as_percent_of_their_mean_size": 8.6}}}]}